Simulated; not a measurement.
{"formula": "TeO2", "space_group": "Fdd2", "property": "Seebeck coefficient against doping and temperature", "of": {"carriers": "electrons"}, "method": {"name": "Boltzmann equation at a constant relaxation time, on r²SCAN's bands with spin–orbit coupling", "program": "The DFT code and BoltzTraP2 26.3.1", "known_error": "In our only tests with gaps over 1 eV in r²SCAN, on three oxides and TiCoSb, whose gaps reach 2.2 eV, it fell short of all 14 measured coefficients, typically by a third."}, "notes": ["BoltzTraP2 interpolated the bands from 301 k-points that symmetry leaves distinct, and misses further points near the edges by about 1 meV.", "Each mass is that of one parabolic band with as many electrons and the same conductivity or Seebeck coefficient.", "The values without an axis are for grains of all orientations side by side.", "While one sign of carrier conducts, the coefficient depends on how the relaxation time changes with energy, and not on its length. The second set of values has scattering in proportion to the density of states, which in doped crystals missed measurements by more, nearly always falling short, and sometimes had the wrong sign.", "Doping only moves the Fermi level in the static crystal's bands, which is crude at 10²¹ per cm³. Phonon drag and polarons are left out, and whether the crystal can be so doped or so heated isn't calculated.", "The remaining notes are on the crystal's structure and ground state.", "The gap in r²SCAN is typically 20 to 30% too narrow, by our tests."], "caution": "Some of these results are doubtful; see the notes after them.", "values": {"net_doping_per_cm3": [1e+18, 1e+19, 1e+20, 1e+21], "seebeck_coefficient_microvolt_per_K": {"300 K": [-450, -257, -99, -56], "600 K": [-567, -371, -198, -106], "900 K": [-665, -468, -283, -150]}, "seebeck_coefficient_with_scattering_by_density_of_states_microvolt_per_K": {"300 K": [-399, -208, -54, 14], "600 K": [-485, -289, -105, 16], "900 K": [-550, -352, -162, -13]}, "seebeck_coefficient_by_axis_microvolt_per_K": {"a": {"300 K": [-451, -257, -96, -34], "600 K": [-556, -360, -183, -76], "900 K": [-639, -442, -255, -117]}, "b": {"300 K": [-449, -256, -96, -39], "600 K": [-554, -357, -179, -73], "900 K": [-633, -436, -248, -108]}, "c": {"300 K": [-451, -258, -104, -80], "600 K": [-593, -398, -232, -143], "900 K": [-713, -516, -332, -188]}}, "conductivity_over_relaxation_time_1e18_per_ohm_m_s": {"300 K": [0.038, 0.38, 3.6, 23], "600 K": [0.034, 0.33, 3.1, 21], "900 K": [0.026, 0.26, 2.5, 18]}, "conductivity_over_relaxation_time_by_axis_1e18_per_ohm_m_s": {"a": {"300 K": [0.037, 0.37, 3.5, 18], "600 K": [0.032, 0.31, 2.8, 15], "900 K": [0.023, 0.22, 2.1, 13]}, "b": {"300 K": [0.044, 0.44, 4.1, 20], "600 K": [0.038, 0.37, 3.4, 17], "900 K": [0.026, 0.26, 2.4, 14]}, "c": {"300 K": [0.033, 0.33, 3.2, 30], "600 K": [0.032, 0.31, 3.1, 29], "900 K": [0.029, 0.29, 2.9, 27]}}, "fermi_level_above_the_conduction_band_bottom_eV": {"300 K": [-0.07, -0.01, 0.1, 0.29], "600 K": [-0.2, -0.08, 0.06, 0.26], "900 K": [-0.38, -0.2, -0.01, 0.22]}, "conductivity_mass_in_electron_masses": {"300 K": [0.74, 0.74, 0.79, 1.2], "600 K": [0.84, 0.85, 0.91, 1.4], "900 K": [1.1, 1.1, 1.1, 1.6]}, "seebeck_mass_in_electron_masses": {"300 K": [0.72, 0.72, 0.76, 1.9], "600 K": [0.88, 0.89, 1.0, 1.9], "900 K": [1.3, 1.3, 1.4, 2.0]}, "highest_power_factor_over_relaxation_time_1e10_W_per_m_K2_s": {"300 K": 7.2, "600 K": 23, "900 K": 41}, "doping_at_that_power_factor_per_cm3": {"300 K": 8e+20, "600 K": 1e+21, "900 K": 1e+21}, "seebeck_coefficient_at_that_power_factor_microvolt_per_K": {"300 K": -60, "600 K": -106, "900 K": -150}, "with_a_coefficient_of_at_least_100_microvolt_per_K": {"highest_power_factor_over_relaxation_time_1e10_W_per_m_K2_s": {"300 K": 3.5}, "doping_at_that_power_factor_per_cm3": {"300 K": 7e+19}, "seebeck_coefficient_at_that_power_factor_microvolt_per_K": {"300 K": -118}}, "gap_of_these_bands_eV": 3.52}, "structure": {"cell": {"a": 8.207, "b": 10.389, "c": 4.496}, "sites": [["Te", "8a", 0, 0, 0], ["O", "16b", 0.1015, 0.1879, 0.9641]], "relaxed_in": "r²SCAN", "starting_structure": "a calculated one from the Alexandria database"}, "ground_state": {"method": "r²SCAN", "program": "dft", "energy_above_hull_meV_per_atom": 15, "magnetic_order": "none"}, "notes_on_the_results": {"notes": ["The bands have a gap of 3.52 eV, against a gap of 3.56 eV without spin–orbit coupling.", "Within 0.3 eV of their bottom, the conduction bands have minima at Γ (one valley), at a point near k = (0.81, 0, 0) (2 valleys, in one spin–orbit branch, 0.20 eV higher) and at a point near k = (0.79, 0, 0) (2 valleys, in one spin–orbit branch, 0.21 eV higher). Here k is in the reciprocal axes of the conventional cell. Valleys with a barrier of under 15 meV between them count as one. Where the coupling parts the spins, a valley that is named for a point may lie beside it.", "The highest power factor is sought among the dopings of 10¹⁷ to 10²¹ per cm³ that give the coefficient the carriers' own sign, and leave the Fermi level within 0.5 eV of the gap. At 600 and 900 K it is still rising at one of those limits. At 300 K its coefficient is under 100 μV/K in size, so the carriers' own conduction of heat would leave a poor thermoelectric.", "The remaining notes are on the crystal's structure and ground state.", "The crystal lies 15 meV per atom above another structure of this formula, a measured one (COD 1520934) in space group P2_12_12_1.", "Another structure of this formula, a measured one (COD 1530871) in space group P4_32_12, lies 14 meV per atom below the crystal."]}, "run_times": {"this_property": ["r²SCAN+SOC single point with band energies, 2 runs (6 atoms, 5×5×5 k-mesh): 8 s (bands at 90 k-points) and 19 s (bands at 227 k-points) on 16 vCPUs (AMD EPYC).", "r²SCAN+SOC single point with band energies (6 atoms, 5×5×5 k-mesh, bands at 24 k-points): 13 s on 4 vCPUs (AMD EPYC).", "BoltzTraP2, band interpolation and Boltzmann transport (6 atoms, 14 bands, 301 irreducible k-points): 14 s on 4 vCPUs (AMD EPYC).", "BoltzTraP2, band interpolation and search for valleys (6 atoms, 14 bands, 301 irreducible k-points): 6 s on 4 vCPUs (AMD EPYC).", "Together these used 9.4 vCPU-minutes."]}}